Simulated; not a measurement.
{"material": "amorphous SiO₂/largely crystalline HfO₂ with an oxide layer of 75% Y and 25% Sr", "family": "dipole layers between amorphous silica and largely crystalline hafnia", "design": {"dopant": "Sr", "codopant": "Y", "share": 75}, "added_cations_1e14_per_cm2": {"Sr": 1.81, "Y": 5.44}, "method": "Learned potentials made this structure. NEP89 quenched the two films, and PET-MAD relaxed them, and then, with every mass set to 25 u, melted the middle of the stack at 5000 K, held it at 3200 K for 4.5 ps, cooled it to 1400 K in 9 ps and then to 100 K, and relaxed it. r²SCAN at 500 eV (PAW, Γ point, dipole correction) then relaxed it for up to 12 steps, towards 0.12 eV/Å. Atoms tagged 0 stayed where the potentials put them, and those tagged 2 moved as one body. The undoped stacks' and crystalline oxides' values were calculated beforehand in the DFT code, with the same PAW files. A threshold shift is the vacuum step of a blank, which is the same stack with a layer of HfO₂, less this stack's.", "check_against_measurements": "This method missed its check: for six elements, differences between mean shifts were 0.32 V off, where 0.25 was allowed and predicting no change gives 0.44. That supports a large change's direction, and not its size. The other quantities are unchecked. Measured with Sr alone, in other stacks: the most negative of five caps of unknown dose (Kirsch et al., Applied Physics Letters, 2008), whose shifts were 0.25 to 0.6 V in size (Sivasubramani et al., VLSI Symposium 2007). Measured with Y alone, in other stacks: −0.14 V for 0.1 nm of its oxide, and −0.22 V for 0.7 nm (Zheng et al., IEEE Transactions on Electron Devices, 2022).", "limits": "There is no silicon channel, gate metal or fixed charge, and the layer was put at the interface by hand. The potentials have no explicit long-range electrostatics. PET-MAD's energies favour large dipoles more than r²SCAN's do, so it probably exaggerates differences between layers. The slab's free faces can set its gap. The melt's height is fixed by an assumed volume for each oxide, which the added thickness mostly repeats.", "note": "This is one small glass. Its step scatters from glass to glass by 0.6 to 1.2 V, depending on the layer, so only the mean of many is a prediction. A state's shares are as the DFT code divides it among the atoms, and another division would give other shares.", "zero_of_the_shifts": "The blank only adds HfO₂ to HfO₂, which should shift nothing, yet its vacuum step lies 0.26 ± 0.05 V from that of the stack with no layer, for an unknown cause. So the zero of these shifts is unsure by about that much, and those from the blank were mostly more negative than the measured ones.", "threshold_shift_of_all_cells_V": {"mean": -0.587, "standard_error": 0.08, "cells": 128, "mean_from_the_stack_with_no_layer": -0.322}, "r2SCAN": {"vacuum_step_hafnia_less_silica_eV": -0.971, "slab_gap_eV": 4.048, "highest_filled_state_shares": {"O": 0.94, "Si": 0.0, "Hf": 0.02, "Y": 0.02, "Sr": 0.01}, "lowest_empty_state_shares": {"O": 0.38, "Si": 0.0, "Hf": 0.61, "Y": 0.0, "Sr": 0.0}, "threshold_shift_V": -0.669, "largest_force_left_eV_per_angstrom": 0.11, "dopants": {"Sr": {"effective_coordination_number": 5.64, "oxygen_bond_angstrom": 2.545, "share_of_its_oxygens_on_Si": 0.36, "share_of_its_oxygens_on_Hf": 0.45}, "Y": {"effective_coordination_number": 5.22, "oxygen_bond_angstrom": 2.259, "share_of_its_oxygens_on_Si": 0.46, "share_of_its_oxygens_on_Hf": 0.5}}, "Si_O_Si_bridges": 43, "oxygens_on_one_Si": 10, "O_O_bonds": 0}, "HSE06_on_that_structure": {"vacuum_step_hafnia_less_silica_eV": -1.113, "slab_gap_eV": 5.045}, "structure_from_the_learned_potentials": {"cell_angstrom": [10.5, 10.5, 29.0], "elements": "O O Si O Si O Si O O O O Si O Si O O Si O O O O O O Si O O O O Si O O O Si Si Si O O Si O O Si O Si O O Si Si O O Si O Si Si O Si Si O O O O O O O O O O O Si O O Si Si O O Hf Hf O O O Hf Hf O O O O Hf Hf O Hf O Hf Hf O O O O O O O Hf Hf O O O O O O O O O Hf Hf O O O Hf Hf O O Hf O Hf O O O O Hf O Hf Hf O Hf Hf O O O O O Hf O Hf O O O Y Sr O O O Y O O O Y O Y O Sr O O O Y Y", "tags": "0000110011101101010100000011000010000101101100111010111101000110010010101112212211121221222121112122111121111221121212222122211122211222121212211111111111111111111", "positions_angstrom": [[2.664, 7.051, 7.564], [5.564, 3.476, 8.035], [6.219, 0.589, 7.065], [2.446, 10.055, 8.975], [4.761, 4.201, 11.991], [5.982, 10.271, 13.306], [6.163, 3.412, 6.535], [1.375, 8.033, 5.531], [8.206, 9.56, 12.196], [6.8, 6.522, 10.104], [0.481, 6.81, 12.194], [8.824, 4.387, 7.353], [5.036, 5.82, 11.907], [6.6, 4.034, 14.437], [7.292, 1.156, 8.177], [1.17, 3.485, 14.101], [5.41, 6.345, 6.041], [4.189, 7.153, 9.868], [6.736, 7.254, 5.732], [0.271, 9.158, 10.599], [0.376, 8.959, 7.782], [8.032, 5.595, 8.033], [9.531, 3.603, 8.593], [0.558, 3.048, 8.615], [3.46, 4.846, 8.614], [6.916, 9.828, 6.331], [6.032, 5.359, 15.2], [9.003, 0.094, 10.053], [0.179, 8.973, 6.184], [4.008, 6.889, 5.347], [3.392, 2.081, 8.635], [5.607, 4.732, 5.717], [2.812, 3.258, 14.182], [7.649, 8.38, 6.523], [3.836, 6.4, 8.491], [9.908, 4.815, 6.212], [5.872, 1.86, 6.068], [9.644, 10.281, 11.615], [5.21, 6.528, 7.64], [1.47, 7.45, 9.687], [9.621, 2.782, 11.037], [7.77, 8.082, 8.133], [5.465, 6.998, 10.872], [9.368, 6.95, 9.991], [9.162, 8.438, 5.885], [3.307, 0.58, 8.013], [8.016, 6.804, 9.099], [9.883, 1.452, 12.003], [2.968, 1.616, 14.204], [0.934, 4.253, 6.107], [3.368, 3.931, 12.765], [4.21, 3.451, 8.899], [7.702, 1.014, 9.761], [8.235, 4.186, 14.464], [1.229, 8.99, 9.147], [6.586, 9.809, 11.897], [0.987, 2.714, 5.485], [4.674, 3.535, 10.497], [1.383, 4.032, 7.636], [1.86, 5.415, 5.473], [4.829, 0.07, 7.761], [0.611, 2.792, 10.204], [8.157, 2.455, 10.353], [2.594, 0.757, 6.558], [7.766, 3.491, 6.553], [6.473, 0.349, 10.638], [0.278, 0.039, 5.678], [2.464, 6.873, 5.944], [5.805, 8.412, 11.549], [0.528, 1.597, 7.867], [0.222, 7.406, 10.763], [1.073, 1.298, 6.337], [4.92, 8.796, 18.162], [1.72, 1.911, 17.87], [8.64, 5.52, 19.49], [2.287, 8.785, 23.232], [0.816, 8.788, 21.838], [2.0, 3.478, 19.9], [8.787, 8.796, 21.631], [2.289, 1.783, 23.231], [8.92, 8.757, 19.523], [9.938, 0.025, 20.023], [7.496, 7.256, 19.617], [1.141, 0.036, 23.653], [9.656, 1.351, 17.811], [2.288, 5.281, 23.229], [10.204, 3.534, 22.116], [4.601, 3.613, 19.77], [7.541, 5.287, 23.216], [3.586, 7.034, 23.602], [4.951, 7.036, 22.126], [3.17, 1.812, 19.513], [3.584, 0.034, 23.607], [7.139, 2.071, 18.104], [10.087, 8.772, 17.881], [2.208, 7.056, 19.56], [8.788, 1.786, 21.634], [7.494, 10.242, 19.218], [0.819, 5.284, 21.833], [4.948, 0.035, 22.129], [3.21, 5.227, 19.547], [7.084, 5.074, 18.215], [2.164, 0.029, 19.538], [1.754, 5.066, 18.048], [3.533, 8.789, 21.646], [4.687, 0.119, 19.997], [10.001, 7.051, 20.058], [4.417, 5.692, 17.739], [1.114, 10.403, 15.777], [6.063, 8.786, 21.833], [4.952, 3.534, 22.126], [0.577, 3.489, 18.178], [9.56, 3.518, 19.69], [6.065, 1.784, 21.839], [9.713, 5.903, 17.875], [10.206, 7.036, 22.115], [3.347, 8.812, 19.491], [8.838, 7.039, 23.584], [6.395, 0.033, 23.651], [7.54, 8.787, 23.218], [8.791, 5.287, 21.631], [5.956, 7.002, 18.325], [1.141, 3.536, 23.653], [8.836, 0.038, 23.594], [3.537, 1.782, 21.645], [2.186, 8.798, 17.759], [0.934, 10.436, 17.727], [9.764, 3.664, 16.591], [7.542, 1.784, 23.222], [10.203, 0.038, 22.119], [3.585, 3.531, 23.602], [5.791, 0.199, 18.126], [8.594, 1.5, 19.479], [6.065, 5.287, 21.832], [6.396, 3.539, 23.647], [1.143, 7.033, 23.647], [4.696, 6.964, 20.041], [8.836, 3.537, 23.587], [1.014, 7.046, 17.845], [3.537, 5.281, 21.646], [8.388, 2.293, 16.289], [0.819, 1.786, 21.837], [6.397, 7.037, 23.646], [7.028, 7.578, 16.757], [8.258, 5.88, 16.133], [7.903, 9.274, 14.895], [4.402, 1.663, 17.864], [3.541, 4.051, 15.396], [6.466, 2.854, 15.602], [5.381, 3.618, 17.452], [1.712, 6.686, 16.045], [5.947, 3.653, 12.993], [9.518, 4.144, 11.816], [4.392, 10.341, 14.766], [3.698, 8.324, 14.683], [10.177, 5.11, 13.527], [9.437, 6.901, 14.723], [1.138, 8.263, 14.343], [6.053, 10.438, 16.202], [0.079, 9.896, 12.946], [9.011, 1.024, 15.018], [0.537, 1.222, 14.123], [3.833, 6.303, 15.58]]}, "structure_after_r2SCAN": {"cell_angstrom": [10.5, 10.5, 29.0], "elements": "O O Si O Si O Si O O O O Si O Si O O Si O O O O O O Si O O O O Si O O O Si Si Si O O Si O O Si O Si O O Si Si O O Si O Si Si O Si Si O O O O O O O O O O O Si O O Si Si O O Hf Hf O O O Hf Hf O O O O Hf Hf O Hf O Hf Hf O O O O O O O Hf Hf O O O O O O O O O Hf Hf O O O Hf Hf O O Hf O Hf O O O O Hf O Hf Hf O Hf Hf O O O O O Hf O Hf O O O Y Sr O O O Y O O O Y O Y O Sr O O O Y Y", "tags": "0000110011101101010100000011000010000101101100111010111101000110010010101112212211121221222121112122111121111221121212222122211122211222121212211111111111111111111", "positions_angstrom": [[2.664, 7.051, 7.564], [5.564, 3.476, 8.035], [6.219, 0.589, 7.065], [2.446, 10.055, 8.975], [4.717, 4.252, 11.93], [5.97, 10.324, 13.214], [6.163, 3.412, 6.535], [1.375, 8.033, 5.531], [8.204, 9.596, 12.106], [6.788, 6.516, 10.089], [0.475, 6.858, 12.172], [8.824, 4.387, 7.353], [5.003, 5.865, 11.867], [6.516, 4.057, 14.242], [7.292, 1.156, 8.177], [1.155, 3.556, 14.061], [5.41, 6.345, 6.041], [4.181, 7.194, 9.842], [6.736, 7.254, 5.732], [0.23, 9.169, 10.528], [0.376, 8.959, 7.782], [8.032, 5.595, 8.033], [9.531, 3.603, 8.593], [0.558, 3.048, 8.615], [3.46, 4.846, 8.614], [6.916, 9.828, 6.331], [5.897, 5.398, 14.92], [9.022, 0.188, 9.99], [0.179, 8.973, 6.184], [4.008, 6.889, 5.347], [3.392, 2.081, 8.635], [5.607, 4.732, 5.717], [2.779, 3.293, 14.135], [7.649, 8.38, 6.523], [3.836, 6.4, 8.491], [9.908, 4.815, 6.212], [5.872, 1.86, 6.068], [9.619, 10.359, 11.542], [5.21, 6.528, 7.64], [1.472, 7.451, 9.68], [9.594, 2.869, 11.012], [7.77, 8.082, 8.133], [5.459, 7.031, 10.838], [9.36, 6.942, 9.976], [9.162, 8.438, 5.885], [3.307, 0.58, 8.013], [8.009, 6.802, 9.093], [9.801, 1.531, 11.962], [2.927, 1.664, 14.065], [0.934, 4.253, 6.107], [3.352, 4.055, 12.768], [4.21, 3.451, 8.899], [7.701, 1.088, 9.745], [8.14, 4.228, 14.318], [1.228, 8.99, 9.14], [6.586, 9.848, 11.827], [0.987, 2.714, 5.485], [4.618, 3.533, 10.482], [1.383, 4.032, 7.636], [1.86, 5.415, 5.473], [4.829, 0.07, 7.761], [0.607, 2.821, 10.203], [8.12, 2.54, 10.332], [2.594, 0.757, 6.558], [7.766, 3.491, 6.553], [6.47, 0.401, 10.587], [0.278, 0.039, 5.678], [2.464, 6.873, 5.944], [5.816, 8.45, 11.483], [0.528, 1.597, 7.867], [0.206, 7.428, 10.734], [1.073, 1.298, 6.337], [4.743, 8.91, 17.9], [1.556, 1.988, 17.607], [8.449, 5.62, 19.21], [2.069, 8.888, 22.946], [0.598, 8.891, 21.553], [1.82, 3.564, 19.632], [8.569, 8.899, 21.346], [2.071, 1.886, 22.946], [8.734, 8.85, 19.247], [9.771, 0.114, 19.727], [7.306, 7.365, 19.331], [0.923, 0.14, 23.367], [9.491, 1.457, 17.56], [2.07, 5.384, 22.944], [9.987, 3.638, 21.831], [4.408, 3.704, 19.479], [7.324, 5.39, 22.93], [3.368, 7.137, 23.316], [4.733, 7.139, 21.841], [3.001, 1.9, 19.225], [3.367, 0.138, 23.321], [6.972, 2.185, 17.88], [9.872, 8.861, 17.577], [2.002, 7.139, 19.274], [8.57, 1.889, 21.348], [7.322, 10.346, 18.99], [0.602, 5.387, 21.548], [4.731, 0.138, 21.843], [3.018, 5.326, 19.265], [6.897, 5.182, 17.946], [1.984, 0.11, 19.277], [1.556, 5.155, 17.787], [3.315, 8.892, 21.36], [4.491, 0.226, 19.728], [9.805, 7.156, 19.778], [4.235, 5.805, 17.467], [0.973, 10.472, 15.596], [5.845, 8.89, 21.547], [4.734, 3.638, 21.84], [0.422, 3.56, 17.947], [9.38, 3.624, 19.435], [5.847, 1.887, 21.554], [9.517, 6.022, 17.608], [9.988, 7.139, 21.829], [3.157, 8.89, 19.205], [8.62, 7.142, 23.299], [6.177, 0.137, 23.365], [7.322, 8.89, 22.932], [8.573, 5.391, 21.346], [5.764, 7.108, 18.061], [0.923, 3.639, 23.367], [8.618, 0.142, 23.309], [3.319, 1.886, 21.36], [1.986, 8.868, 17.494], [0.735, 10.519, 17.535], [9.644, 3.774, 16.355], [7.325, 1.888, 22.936], [9.985, 0.142, 21.833], [3.367, 3.634, 23.316], [5.643, 0.312, 17.909], [8.411, 1.606, 19.218], [5.847, 5.39, 21.546], [6.178, 3.642, 23.362], [0.926, 7.136, 23.362], [4.484, 7.066, 19.758], [8.618, 3.64, 23.302], [0.837, 7.112, 17.538], [3.319, 5.385, 21.36], [8.261, 2.402, 16.057], [0.601, 1.89, 21.551], [6.179, 7.141, 23.36], [6.801, 7.654, 16.467], [8.054, 5.971, 15.913], [7.887, 9.352, 14.806], [4.234, 1.73, 17.575], [3.514, 4.016, 15.384], [6.321, 2.882, 15.376], [5.174, 3.702, 17.168], [1.613, 6.691, 15.76], [5.94, 3.622, 12.796], [9.544, 4.24, 11.775], [4.342, 10.418, 14.619], [3.641, 8.411, 14.517], [10.167, 5.193, 13.531], [9.334, 6.992, 14.594], [1.124, 8.381, 14.175], [6.013, 10.513, 16.021], [0.095, 9.993, 12.82], [8.912, 1.131, 14.821], [0.468, 1.329, 14.012], [3.751, 6.368, 15.307]]}, "run_times": ["melt and quench of 2 cells with the learned potential PET-MAD, 64 runs (163 atoms): 2,223 to 6,086 s each on 4 vCPUs (AMD EPYC, Intel Xeon).", "r²SCAN relaxation, 128 runs (163 atoms): 107 to 1,267 s each on 16 vCPUs (AMD EPYC, Intel Xeon).", "HSE06 single point, 4 runs (163 atoms): 440 to 743 s each on 16 vCPUs (AMD EPYC)."]}